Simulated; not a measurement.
{"formula": "Fe3(BO3)F3", "space_group": "P6_3/m", "property": "magnetic ordering temperature, exchange couplings and magnons", "method": {"name": "r²SCAN+U (U = 2.5 eV on Fe) fit to collinear orders' energies, with a classical Monte Carlo", "program": "The DFT code and UppASD 6.0.2", "known_error": "On oxides and fluorides with a U it was mostly too low, and came within a quarter of the measured ordering temperature for 7 of 9 in our first test but only 1 of 11 in a second, where it gave 0.1 to 2 times the measured one, and it was far too high for a ferromagnetic iodide."}, "notes": ["The couplings are from the energies of collinear orders, with the relaxed crystal held. 18 runs were made, in cells of up to 40 atoms. The k-meshes have 20 to 63 points.", "The magnons are from linear spin-wave theory without anisotropy.", "The Curie–Weiss temperature is much rougher than an ordering temperature, and can have the wrong sign where couplings compete.", "A coupling's neighbours are the number of such pairs that an atom of its first site has, on average.", "The model lacks the coupling between spins two steps apart along a row of neighbours that repeats every 3.34 Å. Where other fits of ours had such a coupling, it made 23 of 149 otherwise stable orders unstable, so a spiral isn't ruled out for the crystal.", "With the same couplings, quantum spins S would have mean-field and Curie–Weiss temperatures (S + 1)/S times as large as these classical ones.", "With a U the couplings and magnons may still be too strong. Classical spins order too low, which can hide that in the temperature.", "The remaining notes are on the crystal's structure and ground state.", "In our tests on oxides, the gap in r²SCAN with a U missed measured ones by 0.5 eV on average, and was about as often too wide as too narrow.", "r²SCAN+U can choose the wrong magnetic order, or give one to a crystal that really has none."], "caution": "The crystal's structure or ground state is in some doubt; see the notes after the results.", "structure": {"cell": {"a": 8.887, "c": 3.342}, "sites": [["Fe", "6h", 0.3691, 0.0306, 0.25], ["B", "2c", "1/3", "2/3", 0.25], ["O", "6h", 0.1553, 0.6007, 0.25], ["F", "6h", 0.2947, 0.2064, 0.25]], "relaxed_in": "r²SCAN+U (U = 2.5 eV on Fe)", "starting_structure": "a calculated one from the Open Quantum Materials Database"}, "values": {"neel_temperature_K": 29, "mean_field_temperature_K": 49, "curie_weiss_temperature_K": -45, "model_keeps_the_order": true, "magnon_bandwidth_meV": 8.0, "fastest_magnon_speed_km_per_s": 1.9, "slowest_magnon_speed_km_per_s": 1.2, "mean_spins_with_what_they_induce_μB": {"Fe": 4.0}, "chief_couplings": [{"pair": "Fe–Fe", "distance_Å": 3.12, "neighbours": 2, "spins": "opposed", "J_meV": -0.32}, {"pair": "Fe–Fe", "distance_Å": 3.34, "neighbours": 2, "spins": "parallel", "J_meV": 0.95}, {"pair": "Fe–Fe", "distance_Å": 3.57, "neighbours": 4, "spins": "opposed", "J_meV": -2.52}, {"pair": "Fe–Fe", "distance_Å": 4.62, "neighbours": 2, "spins": "parallel", "J_meV": -0.63}, {"pair": "Fe–Fe", "distance_Å": 5.35, "neighbours": 2, "spins": "parallel", "J_meV": 0.05}, {"pair": "Fe–Fe", "distance_Å": 5.46, "neighbours": 2, "spins": "parallel", "J_meV": 0.02}, {"pair": "Fe–Fe", "distance_Å": 5.99, "neighbours": 4, "spins": "opposed", "J_meV": -0.34}, {"pair": "Fe–Fe", "distance_Å": 6.31, "neighbours": 4, "spins": "parallel", "J_meV": -0.03}, {"pair": "Fe–Fe", "distance_Å": 6.4, "neighbours": 4, "spins": "parallel", "J_meV": -0.04}]}, "ground_state": {"method": "r²SCAN+U", "program": "dft", "energy_above_hull_meV_per_atom": 0, "magnetic_order": "antiferromagnetic"}, "notes_on_the_results": {"notes": ["They are fitted to E = −Σ J e·e over pairs of unit vectors, so a positive J favours parallel spins. There are 11 couplings, out to 6.5 Å, which take in those of longer bonds. Of the couplings, 2 are too small to tell from none, and taken as none. The fit has no separate term for 2 bonds within that reach. The fit misses the energies by 0.01 meV per spin, where those energies span 12 meV per spin.", "All of one atom's couplings add up to: Fe +12.6 meV. In such a sum each counts as positive where it favours this order. In the model, parallel spins lie 12 meV per spin above this order, with the structure held.", "In the model this order is stable against every small turn, so no spiral, canting or other order lies lower.", "The remaining notes are on the crystal's structure and ground state.", "The lowest calculated mixture of competing phases rests on the fitted energy of Fe, with which that metal's compounds are usually off by 0.1 eV for each of its atoms, and seldom by over 0.3. Alloys and other metal-rich compounds of Fe are left out in r²SCAN+U, and one of them might lower the mixture."]}, "run_times": {"this_property": ["r²SCAN+U single point, 2 runs (20 atoms, 63 k-points, spin-polarised): 20 to 30 s each on 4 vCPUs (AMD EPYC).", "r²SCAN+U single point, 16 runs (spin-polarised): from 13 s (20 atoms, 63 k-points) to 59 s (40 atoms, 20 k-points) on 16 vCPUs (AMD EPYC), summing to 7.6 min.", "UppASD, classical Heisenberg Monte Carlo temperature scan with the model's ground state and spin waves (6 spins and 78 couplings per cell, supercells of some thousands of spins): 17 s on 16 vCPUs (Intel Xeon).", "Together these used 2.2 vCPU-hours."]}}